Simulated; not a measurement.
{"formula": "RhPoCl", "space_group": "C2/m", "property": "band gap", "method": {"name": "HSE06, without phonons or spin–orbit coupling, but for the values that name the coupling", "program": "dft", "known_error": "In our tests on 13 compounds of Ru, Rh or Os without moments, to which it gave under 2.3 eV, HSE06's gap was always wider than the measured one, by 0.35 eV on average."}, "notes": ["HSE06's band edges were sought on its k-mesh, at points where the ground state's bands lie at or near their edges, and where its own levels pointed to a narrower gap. So a place that symmetry doesn't fix is usually taken from those bands, and is only rough.", "The change that spin–orbit coupling makes to the gap is from HSE06 made self-consistent with it.", "Coordinates of k are in the reciprocal axes of the conventional cell.", "The remaining notes are on the crystal's structure and ground state.", "Nearly all the compounds of Po from which the hull is built are copies of like elements' compounds, so a missing competing phase is likelier than usual."], "values": {"band_gap_eV": 1.49, "gap_type": "indirect", "valence_top_at": "near k = (1.02, 0.01, −0.41)", "conduction_bottom_at": "near k = (0.36, 0.27, 0.31)", "least_direct_gap_eV": 1.65, "least_direct_gap_at": "near k = (0.85, 0, −0.48)", "band_gap_with_spin_orbit_eV": 1.32, "least_direct_gap_with_spin_orbit_eV": 1.51}, "structure": {"cell": {"a": 13.296, "b": 3.745, "c": 6.741, "beta": 120.2}, "sites": [["Rh", "4i", 0.2505, 0, 0.2408], ["Po", "4i", 0.1285, 0, 0.4548], ["Cl", "4i", 0.368, 0, 0.0421]], "relaxed_in": "r²SCAN+rVV10", "starting_structure": "a guess, made by putting other elements into another crystal's structure, with its cell estimated from like compounds, by learned potentials and a fit to DFT's volumes"}, "ground_state": {"method": "r²SCAN+rVV10", "program": "dft", "energy_above_hull_meV_per_atom": 0, "band_gap_eV": 0.78, "band_gap_with_spin_orbit_eV": 0.71, "magnetic_order": "none"}, "notes_on_the_results": {"notes": ["The coupling changes the ground state's gap by at most a third, and on average narrows its direct gaps by under a third of the least one, so the bands are taken not to be inverted by it."]}, "run_times": {"this_property": ["HSE06 single point with band energies (6 atoms, 108 k-points, bands at 10 k-points): 18 s on 16 vCPUs (AMD EPYC).", "HSE06+SOC single point with band energies (6 atoms, 108 k-points, bands at 4 k-points): 40 min on 16 vCPUs (Intel Xeon).", "Together these used 11 vCPU-hours."]}}